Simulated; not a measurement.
{"step": "hfac* → CF3CCHC(CF3)O* + O*", "abbreviations": {"hfac": "hexafluoroacetylacetonate, C5HO2F6"}, "face": "θ-CuAl₂(101)", "about": "Part of a network of reactions for the thermal atomic layer deposition of CuAl2 on itself. The slab was cut from the crystal at rev-vdW-DF2's lattice (a = 6.044, c = 4.870 Å), and is 6.3 Å thick, with its lowest 42% of atoms held and Al and Cu outermost. In rev-vdW-DF2 its surface energy is 20% above that of the lowest face that was tried, (001), at chemical potentials midway between those of the film's equilibria with its two neighbouring solids. In rev-vdW-DF2's tests of this slab with Cl, CO and an adatom, a finer k-mesh than the energies' moved an energy of adsorption by up to 0.03 eV (2.5%), a wider cell (where the site was the same) by 0.01 eV (1.1%), and more held layers by 0.11 eV (10.4%), where the percentages are of those energies' mean size. By rev-vdW-DF2's static energies this ending would take up more Al even at the film's Al-poor limit, so a lone fragment here binds to a face that would probably be partly covered. The film is taken to be this form of the crystal, though it may grow in another, or be amorphous.", "method": "Plane-wave PAW DFT in our DFT code. rev-vdW-DF2 made the structures and vibrations, from starts that learned potentials proposed, and r²SCAN+rVV10, optB88-vdW and RPBE are single points on those structures. optB88-vdW is close kin to rev-vdW-DF2, so their agreement shows little, and RPBE has no dispersion, so it binds large fragments too weakly. A star marks what is adsorbed. Each fragment is alone in its cell on a clean face, where a film that grows is crowded and rough. Energies are electronic, with no zero-point energy unless they say so. The slab is Al64Cu32, with its lowest 40 atoms held, in a cell of 1.88 nm² by 25 Å, with a dipole correction. Its k-mesh is 2×2 shifted for structures and 2×2 shifted for energies, which are extrapolated from a Gaussian smearing of 0.2 eV. Each energy had a search for lower electronic states. rev-vdW-DF2's also tested for a magnet, and the other methods have spin only where it found one. Wavenumbers are with the slab held still, so by the reduced mass the stretch of a bond to one of its atoms is too low, by up to about half where that atom is much the lighter. Reactants and products are each at their lowest found, and apart, from runs that aren't among those timed here. Atoms count as bonded within 1.22 times the sum of their covalent radii plus 0.1 Å, and hollows of different stacking aren't told apart.", "search": "The learned potential PET-MAD began 18 scans and 40 guesses with the bonds half made, and refined the lowest, which it also tried at 24 other places. Another learned potential climbed from 32 copies of the lowest tops. DFT tried 3 of the lowest paths, and a lower one may exist. Moves between sites and conformers are taken to be faster than the step. One calculator jumped between all these structures, which is the likely cause of any warning on its trajectory's energy.", "known_errors": ["Against 15 barriers of small molecules on Ru, Rh, Ir and NiAl, derived from measurements (three are those of functionals that match molecular beams, one of them RPBE), the mean absolute error was 0.41 eV (46% of the mean size) in rev-vdW-DF2, 0.50 (55%) in r²SCAN+rVV10, 0.35 (39%) in optB88-vdW and 0.16 (18%) in RPBE. On average rev-vdW-DF2 put the 7 from the gas 0.56 eV (77%) too low, the 5 splittings on the surface 0.29 eV (31%) too low and the 3 recombinations 0.28 eV (22%) too high. In rev-vdW-DF2, 29 differences between them of over 0.2 eV (0.87 on average) were 58% off, and 86% had the right sign. So rev-vdW-DF2 missed our pass mark (0.2 eV and 25%, with differences under 50% off and 85% right in sign). RPBE met it. Trends between faces are barely tested. No measured case had a halogen, a precursor or a large ligand, or was on Mo or a silicide.", "A random 162 steps were searched again on PET-MAD alone, about three times as hard and from another seed. In rev-vdW-DF2 its top was over 0.1 eV lower (about 14% of a typical barrier) in 24, and that much higher in 11. Only 10 of the lower ones were converged saddles that lead to the products, and those were at most 0.5 eV lower.", "As a test of the program alone, VASP made r²SCAN+rVV10 single points on the same structures for 1099 steps of smaller fragments without spin. Its barriers differed from our DFT code's by a mean 0.004 eV (0.6% of their mean size), and by at most 0.03."], "outcome": "The top is a saddle that was converged on DFT's forces, with a negative curvature along its mode. DFT relaxations from its two sides gave the structures before and after it. Those could stop at 0.05 eV/Å, so either may be a shelf and no true minimum.", "top_above_the_reactants_eV": {"rev-vdW-DF2": 0.42, "r²SCAN+rVV10": 0.51, "optB88-vdW": 0.36, "RPBE": 0.56, "range": "0.20 eV, 43% of their mean size (0.15 eV without RPBE)"}, "reaction_energy_eV": {"rev-vdW-DF2": -1.4, "r²SCAN+rVV10": -1.34, "optB88-vdW": -1.56, "RPBE": -1.53, "range": "0.22 eV, 15% of their mean size (0.22 eV without RPBE)", "signs": "agree"}, "rates": {"about": "By transition-state theory, at kT/h over the highest in free energy of the top and the two sides, with no tunnelling, diffusion or count of equivalent paths. Where two fragments meet, a constant is per site, and is to be multiplied by both coverages. The adsorbate's atoms vibrate harmonically on a rigid slab, with imaginary modes and those under 50 cm⁻¹ raised to that, which understates the entropy of what is loosely bound.", "°C": [200, 300, 400], "forward": {"rev-vdW-DF2_zero_point_change_to_the_top_eV": -0.07, "rev-vdW-DF2_prefactor_over_the_top_at_300_°C_per_s": "5.7e+12", "log10_rate_constant_per_s": {"rev-vdW-DF2": [9.0, 9.7, 10.2], "r²SCAN+rVV10": [8.0, 8.9, 9.5], "optB88-vdW": [9.6, 10.2, 10.6], "RPBE": [7.5, 8.5, 9.2], "range": [2.1, 1.7, 1.4], "range_without_RPBE": [1.6, 1.3, 1.1]}}, "backward": {"rev-vdW-DF2_zero_point_change_to_the_top_eV": -0.04, "rev-vdW-DF2_prefactor_over_the_top_at_300_°C_per_s": "1.9e+12", "log10_rate_constant_per_s": {"rev-vdW-DF2": [-6.7, -3.3, -1.0], "r²SCAN+rVV10": [-7.0, -3.6, -1.3], "optB88-vdW": [-7.8, -4.3, -1.8], "RPBE": [-9.5, -5.7, -3.0], "range": [2.8, 2.4, 2.0], "range_without_RPBE": [1.1, 1.0, 0.8]}}}, "in_rev-vdW-DF2": {"apart": {"hfac*": "O to 1 Al; C to 1 Cu; C to 1 Al; O to 2 Al; F to 1 Al", "O*": "O to 3 Al", "CF3CCHC(CF3)O*": "O to 2 Al; C to 1 Al and 1 Cu"}, "along_the_path": {"before": {"eV_against_the_top_on_the_structures_mesh": -0.33, "parting_C5–O6_Å": 1.48, "bonded": "O to 2 Al (×2); C to 1 Cu (×2); C to 1 Al; F to 1 Al"}, "top": {"eV_against_the_top_on_the_structures_mesh": 0.0, "parting_C5–O6_Å": 1.84, "bonded": "O to 2 Al (×2); C to 1 Al and 1 Cu; C to 1 Cu; C to 1 Al; F to 1 Al"}, "after": {"eV_against_the_top_on_the_structures_mesh": -2.53, "parting_C5–O6_Å": 3.24, "bonded": "O to 2 Al; C to 1 Cu; C to 1 Al; O to 3 Al; F to 1 Al"}}, "at_the_top": {"bonds_to_the_slab_Å": {"O1–Al(s)": [1.95, 1.98], "C2–Cu(s)": [2.08], "C2–Al(s)": [2.51], "C3–Cu(s)": [2.15], "C5–Al(s)": [2.05], "O6–Al(s)": [1.82, 1.86], "F8–Al(s)": [2.23]}, "own_bonds_Å": {"O1–C2": 1.41, "C2–C3": 1.44, "C3–C5": 1.43, "C5–C7": 1.5, "C7–F8": 1.42, "C7–F9": 1.35, "C7–F10": 1.34, "C2–C11": 1.51, "C11–F12": 1.36, "C11–F13": 1.36, "C11–F14": 1.35}, "bader_charge_e": -3.35, "bader_charges_e": {"O1": -1.38, "C2": 0.3, "C3": -0.11, "C5": -0.32, "O6": -1.46, "C7": 1.64, "F8": -0.68, "F9": -0.63, "F10": -0.62, "C11": 1.74, "F12": -0.65, "F13": -0.61, "F14": -0.64}, "work_function_eV": {"clean": 4.58, "with_it": 4.73}, "d_band_centre_of_the_bonded_atoms_when_clean_eV": -3.3, "largest_move_of_a_slab_atom_Å": 0.74, "wavenumbers_cm-1": "440i 48 55 62 67 88 91 151 156 186 208 246 287 308 343 372 388 438 454 476 502 538 562 567 599 634 645 696 759 811 867 930 985 1053 1085 1091 1146 1192 1197 1244 1370 3053", "structure_Å": "O1 0.00 0.00 1.11; C2 -0.83 -1.06 1.54; C3 -2.25 -0.80 1.62; H4 -2.86 -1.46 2.24; C5 -2.67 0.50 1.23; O6 -3.91 0.51 -0.14; C7 -3.55 1.14 2.25; F8 -4.23 2.29 1.77; F9 -4.53 0.35 2.74; F10 -2.82 1.58 3.30; C11 -0.21 -1.85 2.67; F12 1.02 -2.33 2.36; F13 -0.05 -1.06 3.77; F14 -0.99 -2.90 3.03; Al(s) 0.79 -1.02 -0.39; Al(s) -1.10 1.32 0.19; Cu(s) -1.70 -1.86 -0.17; Al(s) -3.36 -0.47 -1.63; Al(s) -4.29 2.26 -0.46"}}, "notes": ["Whatever has over nine atoms other than H is in a wider cell than the rest. Each energy is taken against its own cell's clean slab.", "Past the top further bonds part, to give CF2CCHC(CF3)O* + F* + O*, so the path doesn't end at the equation's products, and any backward rate follows only from detailed balance."], "notes_on_the_results": {"doubts": ["hfac* moves an atom of the slab by 0.81 Å, so it doesn't simply lie on the face as that was cut."]}, "run_times": ["a search for a fragment's poses with the learned potential PET-MAD (110 atoms): 1,137 s on 16 vCPUs (AMD EPYC).", "a search for a step's saddles with the learned potential PET-MAD (110 atoms): 2,115 s on 16 vCPUs (Intel Xeon).", "rev-vdW-DF2 search for a saddle and its ends in our DFT code, with the learned potential PET-MAD choosing the steps, 2 runs (110 atoms): 1,231 to 1,966 s each on 16 vCPUs (AMD EPYC, Intel Xeon).", "rev-vdW-DF2 relaxation of a slab in our DFT code (96 atoms): 142 s on 16 vCPUs (Intel Xeon).", "rev-vdW-DF2 single point on a slab in our DFT code, with a search for lower electronic states, 3 runs (96 to 110 atoms): 40 to 225 s each on 16 vCPUs (AMD EPYC, Intel Xeon).", "r²SCAN+rVV10 single point on a slab in our DFT code, with a search for lower electronic states, 2 runs (96 to 110 atoms): 136 to 184 s each on 16 vCPUs (Intel Xeon).", "optB88-vdW single point on a slab in our DFT code, with a search for lower electronic states, 2 runs (96 to 110 atoms): 31 to 52 s each on 16 vCPUs (AMD EPYC).", "RPBE single point on a slab in our DFT code, with a search for lower electronic states, 2 runs (96 to 110 atoms): 27 to 88 s each on 16 vCPUs (AMD EPYC, Intel Xeon).", "searches for saddles and their ends with a learned potential, and not DFT (110 atoms): 35 s on one shared H100.", "rev-vdW-DF2 force constants of an adsorbate by finite differences in our DFT code, 3 runs (110 atoms): 778 to 1,010 s each on 16 vCPUs (AMD EPYC, Intel Xeon)."]}